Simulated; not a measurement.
{"formula": "LiCrGe2O6", "space_group": "P2_1/c", "property": "the elastic constants, and the bulk, shear and Young's moduli", "method": {"name": "small strains, starting from the crystal as relaxed in BLYP", "program": "our DFT code", "run_in": "BLYP", "as_run": ["Our DFT code strained the relaxed crystal, in BLYP."], "in_general": "The cell is strained slightly along each independent direction, its atoms are relaxed, and the elastic constants are read from the stresses, in the ground state's own method and magnetic order. The moduli are Hill's means for a dense polycrystal at 0 K. They say how a perfect crystal gives at first, and nothing of when it yields or breaks. Our DFT code, VASP or ABINIT gives the forces and stresses, and our own scripts fit the constants to them. Outside our DFT code they also relax the atoms, and they correct VASP's stress for its cutoff."}, "notes": ["Our DFT code strained the relaxed crystal, in BLYP."], "values": {"bulk_modulus_in_GPa": 88, "shear_modulus_in_GPa": 55, "Young's_modulus_in_GPa": 136}, "structure": {"cell": {"a": 9.736, "b": 8.923, "c": 5.473, "beta": 102.76}, "sites": [["Li", "4e", 0.2477, 0.0044, 0.4723], ["Cr", "4e", 0.2495, 0.6575, 0.465], ["Ge", "4e", 0.0521, 0.1579, 0.8206], ["Ge", "4e", 0.4515, 0.1567, 0.2244], ["O", "4e", 0.1105, 0.1912, 0.1506], ["O", "4e", 0.1346, 0.5061, 0.249], ["O", "4e", 0.1385, 0.6665, 0.7466], ["O", "4e", 0.3588, 0.6675, 0.1895], ["O", "4e", 0.382, 0.206, 0.4919], ["O", "4e", 0.3836, 0.5243, 0.671]], "relaxed_in": "BLYP", "starting_structure": "a measured one from the Crystallography Open Database"}, "notes_on_the_results": {"notes": ["Elastic constants in GPa (atoms relaxed under strains of about 1%, x along a and y in the plane of a and b): C₁₁ = 176, C₁₂ = 70.5, C₁₃ = 54.7, C₂₂ = 151, C₂₃ = 45.3, C₃₃ = 137, C₄₄ = 55.8, C₅₅ = 60.4, C₆₆ = 62.9, C₁₅ = 3.2, C₂₅ = −3.2, C₃₅ = −13.7, C₄₆ = 0.5.", "A polycrystal, by Hill's mean: bulk modulus 87.9 GPa, shear modulus 54.5 GPa, Young's modulus 136 GPa, Poisson's ratio 0.24."]}, "run_times": {"this_calculation": ["Our DFT code, BLYP relaxation in a fixed cell for the elastic constants, 9 runs (40 atoms, 54 k-points, spin-polarised): from 85 s (2 steps) to 5.0 min (6 steps) on 16 vCPUs, summing to 26 min."]}}